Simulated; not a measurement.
{"formula": "SrY2O4", "space_group": "Pnma", "property": "electric field gradients and quadrupole couplings", "method": {"name": "r²SCAN", "program": "dft", "known_error": "In our tests on 74 crystals, 83 quadrupole couplings of various elements lay typically 10% from the measured ones, and within 25% four times in five, though small ones can be far off."}, "notes": ["The gradients are for atoms at rest. Vzz is the tensor's principal value of largest size. A coupling is the size of eQVzz/h, for the isotope's tabulated quadrupole moment Q (Stone, IAEA, INDC(NDS)-0833, 2021). A site's number counts its element's sites in the structure's order.", "The remaining notes are on the crystal's structure and ground state.", "The gap in r²SCAN is typically 20 to 30% too narrow, by our tests."], "caution": "Some of these results are doubtful; see the notes after them.", "values": {"sites": {"Sr": {"Vzz_1e21_V_per_m2": 2.09, "asymmetry": 0.84, "isotope": "87Sr", "quadrupole_coupling_size_MHz": 15.4, "highest_NQR_line_MHz": 2.41}, "Y1": {"Vzz_1e21_V_per_m2": 7.41, "asymmetry": 0.65}, "Y2": {"Vzz_1e21_V_per_m2": -4.33, "asymmetry": 0.89}, "O1": {"Vzz_1e21_V_per_m2": -1.68, "asymmetry": 0.62, "Vzz_axis": "towards a neighbouring Y", "isotope": "17O", "quadrupole_coupling_size_MHz": 1.04, "highest_NQR_line_MHz": 0.294}, "O2": {"Vzz_1e21_V_per_m2": -1.97, "asymmetry": 0.68, "Vzz_axis": "towards a neighbouring Y", "isotope": "17O", "quadrupole_coupling_size_MHz": 1.22, "highest_NQR_line_MHz": 0.34}, "O3": {"Vzz_1e21_V_per_m2": 0.46, "asymmetry": 0.52, "Vzz_axis": "along b", "isotope": "17O", "quadrupole_coupling_size_MHz": 0.283, "highest_NQR_line_MHz": 0.081}, "O4": {"Vzz_1e21_V_per_m2": 2.57, "asymmetry": 0.48, "Vzz_axis": "at 90° to its shortest bond (to Y)", "isotope": "17O", "quadrupole_coupling_size_MHz": 1.59, "highest_NQR_line_MHz": 0.459}}}, "structure": {"cell": {"a": 10.073, "b": 3.409, "c": 11.921}, "sites": [["Sr", "4c", 0.2472, 0.25, 0.1496], ["Y", "4c", 0.0769, 0.25, 0.3879], ["Y", "4c", 0.0771, 0.25, 0.8895], ["O", "4c", 0.075, 0.25, 0.5774], ["O", "4c", 0.2886, 0.25, 0.825], ["O", "4c", 0.3743, 0.25, 0.5199], ["O", "4c", 0.4855, 0.25, 0.2839]], "relaxed_in": "r²SCAN", "starting_structure": "a measured one from the Crystallography Open Database"}, "ground_state": {"method": "r²SCAN", "program": "dft", "energy_above_hull_meV_per_atom": 0, "magnetic_order": "none"}, "notes_on_the_results": {"notes": ["By Löwdin's projections, O1's p orbital along the axis of Vzz holds 1.69 electrons, and the two across it 1.66 each on average; O2's p orbital along the axis of Vzz holds 1.69 electrons, and the two across it 1.67 each on average; O4's p orbital along the axis of Vzz holds 1.65 electrons, and the two across it 1.68 each on average. These counts move charge from anions to cations, so they compare only between sites with like neighbours, and to about 0.03 electron. So small an imbalance says little about the gradient.", "Where the asymmetry is near 1, Vzz's sign and axis say little."]}, "run_times": {"this_property": ["r²SCAN single point with electric field gradients (28 atoms, 96 k-points): 8 s on 16 vCPUs (AMD EPYC).", "r²SCAN single point (28 atoms, 96 k-points): 23 s on 16 vCPUs (Intel Xeon).", "Together these used 8.3 vCPU-minutes."]}}